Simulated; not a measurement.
{"formula": "CdGaCl5", "space_group": "C2/c", "property": "electric field gradients and quadrupole couplings", "method": {"name": "r²SCAN+rVV10", "program": "dft", "known_error": "In our tests on 74 crystals, 83 quadrupole couplings of various elements lay typically 10% from the measured ones, and within 25% four times in five, though small ones can be far off."}, "notes": ["The gradients are for atoms at rest. Vzz is the tensor's principal value of largest size. A coupling is the size of eQVzz/h, for the isotope's tabulated quadrupole moment Q (Stone, IAEA, INDC(NDS)-0833, 2021). A site's number counts its element's sites in the structure's order.", "The remaining notes are on the crystal's structure and ground state.", "The gap of a halide in r²SCAN+rVV10 is typically 25 to 35% too narrow, by our tests."], "structure": {"cell": {"a": 9.785, "b": 9.332, "c": 9.459, "beta": 117.84}, "sites": [["Cd", "4a", 0, 0, 0], ["Ga", "4e", 0, 0.4108, 0.25], ["Cl", "4e", 0, 0.9124, 0.25], ["Cl", "8f", 0.0247, 0.2864, 0.4557], ["Cl", "8f", 0.1972, 0.4419, 0.8374]], "relaxed_in": "r²SCAN+rVV10", "starting_structure": "a calculated one from the Alexandria database"}, "values": {"sites": {"Cd": {"Vzz_1e21_V_per_m2": -10.9, "asymmetry": 0.49}, "Ga": {"Vzz_1e21_V_per_m2": 1.43, "asymmetry": 0.79, "isotope": "69Ga", "quadrupole_coupling_size_MHz": 5.93, "highest_NQR_line_MHz": 3.26}, "Cl1": {"Vzz_1e21_V_per_m2": 16.2, "asymmetry": 0.36, "Vzz_axis": "along c", "isotope": "35Cl", "quadrupole_coupling_size_MHz": 32.0, "highest_NQR_line_MHz": 16.3}, "Cl2": {"Vzz_1e21_V_per_m2": 18.2, "asymmetry": 0.27, "Vzz_axis": "towards a neighbouring Ga", "isotope": "35Cl", "quadrupole_coupling_size_MHz": 36.0, "highest_NQR_line_MHz": 18.2}, "Cl3": {"Vzz_1e21_V_per_m2": 18.0, "asymmetry": 0.39, "Vzz_axis": "towards a neighbouring Ga", "isotope": "35Cl", "quadrupole_coupling_size_MHz": 35.6, "highest_NQR_line_MHz": 18.3}}}, "ground_state": {"method": "r²SCAN+rVV10", "program": "dft", "energy_above_hull_meV_per_atom": 52, "magnetic_order": "none"}, "notes_on_the_results": {"notes": ["By Löwdin's projections, Cl1's p orbital along the axis of Vzz holds 1.76 electrons, and the two across it 1.96 each on average; Cl2's p orbital along the axis of Vzz holds 1.63 electrons, and the two across it 1.91 each on average; Cl3's p orbital along the axis of Vzz holds 1.63 electrons, and the two across it 1.91 each on average. These counts move charge from anions to cations, so they compare only between sites with like neighbours, and to about 0.03 electron. In our tests such counts followed large changes of a gradient, but not always those of about 10%."]}, "run_times": {"this_property": ["r²SCAN+rVV10 single point with electric field gradients (14 atoms, 128 k-points): 13 s on 16 vCPUs (Intel Xeon).", "r²SCAN+rVV10 single point (14 atoms, 128 k-points): 7 s on 16 vCPUs (AMD EPYC).", "Together these used 5.3 vCPU-minutes."]}}